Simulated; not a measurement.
{"formula": "Li2PaBr6", "space_group": "P-31m", "property": "electric field gradients and quadrupole couplings", "method": {"name": "r²SCAN+rVV10", "program": "dft", "known_error": "In our tests on 74 crystals, none a known magnet or with a U, 83 quadrupole couplings lay typically 10% from the measured ones, but small ones can be far off, and in four salts with nearly degenerate d orbitals Fe's Mössbauer splittings were mostly 1.6 to 3 times too large."}, "notes": ["The gradients are for atoms at rest. Vzz is the tensor's principal value of largest size. A coupling is the size of eQVzz/h, for the isotope's tabulated quadrupole moment Q (Stone, IAEA, INDC(NDS)-0833, 2021).", "Spin–orbit coupling is left out, which can move the gradients at and beside Pa. In our tests it moved some heavy elements' by next to nothing, and Bi's in Bi₂Se₃ by over half.", "The gradients are those of the magnetic state, whose order, uneven filling of the orbitals or slight distortion can give a site a gradient or an asymmetry that the structure's symmetry forbids. Where it makes a site's atoms differ, the largest is given. An NQR line leaves out the hyperfine field of that order, which would split it.", "The remaining notes are on the crystal's structure and ground state.", "Few compounds of Pa have been made, so a missing competing phase is likelier than usual.", "A partly filled 5f shell has several states in r²SCAN, and a calculation can end in one that is up to 0.1 eV per atom above the lowest, with another gap and another ranking of the magnetic orders.", "r²SCAN puts the filled 5f levels of protactinium too high and the empty ones too low, so the real gap may be much wider than r²SCAN's, as it was by 1.5 to 2 eV in our tests of three dioxides.", "With spin–orbit coupling a gap in r²SCAN+rVV10 is usually too narrow, so it needn't be nearer the real one than the gap without.", "r²SCAN+rVV10 can choose the wrong magnetic order, or give one to a crystal that really has none."], "caution": "The crystal's structure or ground state is in some doubt; see the notes after the results.", "values": {"sites": {"Li": {"Vzz_1e21_V_per_m2": 0.0}, "Pa": {"Vzz_1e21_V_per_m2": null}, "Br": {"Vzz_1e21_V_per_m2": 3.96, "asymmetry": 0.32, "Vzz_axis": "towards a neighbouring Pa", "isotope": "79Br", "quadrupole_coupling_size_MHz": 29.6, "highest_NQR_line_MHz": 15.0}}}, "structure": {"cell": {"a": 6.869, "c": 6.32}, "sites": [["Li", "2c", "1/3", "2/3", 0], ["Pa", "1a", 0, 0, 0], ["Br", "6k", 0.3397, 0, 0.2463]], "relaxed_in": "r²SCAN+rVV10", "starting_structure": "a guess, made by putting other elements into another crystal's structure, and relaxing or resizing it with learned potentials"}, "ground_state": {"method": "r²SCAN+rVV10", "program": "dft", "energy_above_hull_meV_per_atom": 0, "magnetic_order": "ferromagnetic", "kind_of_order_is_decided_in_this_method": false}, "notes_on_the_results": {"notes": ["In 10²¹ V/m², Vzz comes out as +8.22 (asymmetry 0.00) at Pa. That isn't given as a value, since the f shell may be partly filled, and this calculation can't be relied on for which of its orbitals are filled.", "By Löwdin's projections, Br's p orbital along the axis of Vzz holds 1.73 electrons, and the two across it 1.83 each on average. These counts move charge from anions to cations, so they compare only between sites with like neighbours, and to about 0.03 electron. In our tests an imbalance of under 0.2 electron followed the gradient poorly.", "At Li, Vzz is under 0.005 in size, and is counted as zero.", "The remaining notes are on the crystal's structure and ground state.", "The ground state's moments on protactinium are the spins alone, without the orbital moments that spin–orbit coupling brings. The real moments on protactinium, and their order, may be quite different, or they may vanish.", "The magnetic order is undecided, since the lowest states are too close to rank with confidence."]}, "run_times": {"this_property": ["r²SCAN+rVV10 single point with electric field gradients (9 atoms, 150 k-points, spin-polarised): 44 s on 4 vCPUs (Intel Xeon).", "r²SCAN+rVV10 single point (9 atoms, 150 k-points, spin-polarised): 54 s on 4 vCPUs (Intel Xeon).", "Together these used 6.5 vCPU-minutes."]}}